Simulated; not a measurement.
{"formula": "RaSrI4", "space_group": "R-3m", "property": "relaxed structure and formation energy", "method": {"name": "r²SCAN+rVV10", "program": "our DFT code", "known_error": "On compounds with a large volume per atom in our tests, it missed measured formation enthalpies by 0.06 eV per atom and volumes by 1.7% on average."}, "notes": ["A learned potential took the relaxation's first steps, and DFT finished it. No distortion of lower symmetry was looked for, except any that an order of spins or orbitals brings, so the crystal may be unstable against one.", "The values with spin–orbit coupling rest on a further run, with no atom moved. All the others leave it out. In our tests on six compounds, our DFT code and VASP differed by 0.01 eV per atom on average in the coupling's effect on the formation energy.", "The hull is built from a list of measured and predicted phases of these elements, in the same method. Most of those were relaxed by a learned potential and then loosely by DFT, which in a few left the potential's cell as it was.", "A label such as I1 counts that element's sites, in the structure's order.", "The formation energy is relative to bcc Ra, fcc Sr (ferromagnetic in r²SCAN+rVV10, unlike the real metal; the moments lower that metal by about 8 meV per Sr atom) and solid I₂.", "Nearly all the compounds of Ra from which the hull is built are copies of like elements' compounds, so a missing competing phase is likelier than usual.", "Radium has no stable isotope, so this crystal is radioactive.", "The gap of a halide in r²SCAN+rVV10 is typically 25 to 35% too narrow, by our tests."], "caution": "Some of these results are doubtful; see the notes after them.", "structure": {"cell": {"a": 5.817, "c": 28.191}, "sites": [["Ra", "3a", 0, 0, 0], ["Sr", "3b", 0, 0, 0.5], ["I", "6c", 0, 0, 0.1297], ["I", "6c", 0, 0, 0.3795]], "relaxed_in": "r²SCAN+rVV10", "before_relaxation": {"source": "a guess, made by putting other elements into another crystal's structure, with its cell estimated from like compounds, by learned potentials and a fit to DFT's volumes", "space_group": "R-3m", "cell": {"a": 5.865, "c": 28.653}, "sites": [["Ra", "3a", 0, 0, 0], ["Sr", "3b", 0, 0, 0.5], ["I", "6c", 0, 0, 0.1304], ["I", "6c", 0, 0, 0.3808]]}}, "values": {"formation_energy_eV_per_atom": -1.954, "energy_above_hull_meV_per_atom": 53, "cohesive_energy_eV_per_atom": 3.53, "band_gap_eV": 3.75, "gap_is_direct": true, "least_direct_gap_eV": 3.75, "density_g_per_cm3": 4.95, "volume_Å3_per_atom": 45.9, "magnetic_order": "none", "formation_energy_with_spin_orbit_eV_per_atom": -1.935, "band_gap_with_spin_orbit_eV": 3.7, "least_direct_gap_with_spin_orbit_eV": 3.7, "dimensions_of_bonding": 3, "is_polar": false, "nearest_neighbours_Å": {"Sr–I": 3.4, "Ra–I": 3.6}, "neighbours": {"Ra": "8 I (6 at 3.60 and 2 at 3.66 Å) [RaI₈ cube]", "Sr": "8 I (2 at 3.40 and 6 at 3.52 Å) [SrI₈ cube]", "I1": "3 Sr at 3.52 Å and 1 Ra at 3.66 Å", "I2": "1 Sr at 3.40 Å and 3 Ra at 3.60 Å"}, "lowest_mixture_of_other_formulas": [{"formula": "Ra2SrI6", "space_group": "P-62m", "share_of_atoms": 0.75, "formation_energy_eV_per_atom": -2.027, "structure_is_by_analogy": true}, {"formula": "SrI2", "space_group": "Pnma", "share_of_atoms": 0.25, "formation_energy_eV_per_atom": -1.944, "structure_is_from": "the Materials Project"}], "energy_above_that_mixture_meV_per_atom": 53}, "notes_on_the_results": {"notes": ["Through its 8 I, Ra shares edges with 6 Ra and 6 Sr. Through its 8 I, Sr shares edges with 6 Ra and 6 Sr.", "Another structure of this formula, one built by analogy with a form of BaSrI₄, in space group I4_1/amd, lies 2 meV per atom above the crystal, which counts as a tie, and has nearly the same volume.", "The relaxed crystal is itself among the listed phases, one built by analogy with a form of BaSrI₄.", "No moments survive from a start with parallel spins.", "The band gap is direct, at the zone-boundary point k = (0, 0.5, 1). Here k is in the reciprocal axes of the conventional cell."]}, "run_times": {"relaxation_and_ground_state": ["The learned potential PET-MAD, first guess at the structure, which DFT may not use (6 atoms): 13 s on 4 vCPUs (Intel Xeon).", "Our DFT code, r²SCAN+rVV10 single point, 2 runs (6 atoms): 21 s (25 k-points) and 52 s (32 k-points, spin-polarised) on 4 vCPUs (Intel Xeon).", "Our DFT code, r²SCAN+rVV10 relaxation (6 atoms, 32 k-points, 10 steps): 3.4 min on 4 vCPUs (Intel Xeon).", "Our DFT code, r²SCAN+rVV10 relaxation (6 atoms, 196 k-points, 2 steps): 22 s on 16 vCPUs (Intel Xeon).", "Our DFT code, r²SCAN+rVV10 single point with band energies, 3 runs (6 atoms, 32 k-points): from 24 s (bands at 25 k-points) to 38 s (bands at 11 k-points) on 4 vCPUs (Intel Xeon), summing to 92 s.", "Our DFT code, r²SCAN+rVV10+SOC single point with band energies (6 atoms, 25 k-points, bands at 9 k-points): 2.4 min on 4 vCPUs (Intel Xeon).", "Together these used 41 vCPU-minutes."]}}